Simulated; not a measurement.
{"formula": "Sc3CoB7", "space_group": "Cmcm", "property": "Bader charges", "method": {"name": "r²SCAN, with Bader's analysis of the density", "program": "our DFT code", "known_error": "In our tests on over 100 crystals, our DFT code's and VASP's mean charges of an element differed by 0.01 e in the median, and by about 0.3 e at most, in perchlorates, where our DFT code's match a calculation with all the electrons."}, "notes": ["Sites are numbered by element in the order of the structure's list, and are given only where an element's atoms differ by 0.05 e or more.", "A Bader charge is not an oxidation state: in a salt it's usually smaller, and in an alloy it also counts how the atoms share the space.", "Our own script averages the atoms' charges, and gives any maximum of the density on a bond between two like atoms of a non-metal or metalloid to those atoms.", "Electrons between the atoms, as in an electride, count as an atom's unless the density has a maximum there.", "The remaining notes are on the crystal's structure and ground state.", "r²SCAN puts the magnetic metals Cr, Fe and Co too low in energy beside many of their compounds, so one that has been made can seem unstable, most of all where that element is among its competing phases."], "structure": {"cell": {"a": 3.216, "b": 14.831, "c": 8.941}, "sites": [["Sc", "4c", 0, 0.2472, 0.25], ["Sc", "8f", 0, 0.1067, 0.5571], ["Co", "4c", 0, 0.0511, 0.25], ["B", "4c", 0, 0.4484, 0.25], ["B", "8f", 0, 0.2719, 0.5332], ["B", "8f", 0, 0.3686, 0.652], ["B", "8f", 0, 0.482, 0.596]], "relaxed_in": "r²SCAN", "starting_structure": "a calculated one from the Alexandria database"}, "values": {"mean_charges_e": {"Sc": 1.57, "Co": 0.21, "B": -0.7}, "charges_of_unlike_sites_e": {"B1": -0.99, "B2": -0.84, "B3": -0.56, "B4": -0.57}, "mean_basin_volumes_Å3": {"Sc": 9.7, "Co": 9.7, "B": 9.7}}, "ground_state": {"method": "r²SCAN", "program": "our DFT code", "energy_above_hull_meV_per_atom": 27, "magnetic_order": "none"}, "run_times": {"this_property": ["Our DFT code, r²SCAN single point with Bader charges (22 atoms, 450 k-points): 24 s on 16 vCPUs (AMD EPYC)."]}}